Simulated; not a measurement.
{"formula": "Cs2PbBr6", "space_group": "Fm-3m", "property": "Bader charges", "method": {"name": "r²SCAN+rVV10, with Bader's analysis of the density", "program": "our DFT code", "known_error": "In our tests on over 100 crystals, our DFT code's and VASP's mean charges of an element differed by 0.01 e in the median, and by about 0.3 e at most, in perchlorates, where our DFT code's match a calculation with all the electrons."}, "notes": ["A Bader charge is not an oxidation state: in a salt it's usually smaller, and in an alloy it also counts how the atoms share the space.", "Our own script averages the atoms' charges, and gives any maximum of the density on a bond between two like atoms of a non-metal or metalloid to those atoms.", "The values leave out spin–orbit coupling."], "caution": "The crystal's structure or ground state is in some doubt; see the notes after the results.", "values": {"mean_charges_e": {"Cs": 0.86, "Pb": 1.44, "Br": -0.53}, "mean_basin_volumes_Å3": {"Cs": 37.9, "Pb": 18.4, "Br": 37.7}}, "structure": {"cell": {"a": 10.86}, "sites": [["Cs", "8c", 0.25, 0.25, 0.25], ["Pb", "4a", 0, 0, 0], ["Br", "24e", 0.2499, 0, 0]], "relaxed_in": "r²SCAN+rVV10", "starting_structure": "a calculated one from the Materials Project"}, "ground_state": {"method": "r²SCAN+rVV10", "program": "our DFT code", "energy_above_hull_meV_per_atom": 2, "magnetic_order": "none"}, "notes_on_the_results": {"notes": ["The remaining notes are on the crystal's structure and ground state.", "In r²SCAN+rVV10, a gap as narrow as this crystal's is often half the real one, or less."]}, "run_times": {"this_property": ["Our DFT code, r²SCAN+rVV10 single point with Bader charges (9 atoms, 5×5×5 k-mesh): 23 s on 4 vCPUs (Intel Xeon)."]}}